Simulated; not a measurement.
{"formula": "Ti2CN", "space_group": "P4/mmm", "property": "phonon spectrum", "method": {"name": "harmonic phonons by finite displacements in r²SCAN", "program": "The DFT code for the forces and phonopy 4.13 for the dynamical matrices, with our own scripts for the force constants, their interpolation and the sums", "known_error": "In our tests on crystals that r²SCAN makes metals without moments, the entropy at 298 K was typically 2% from the measured one and at worst 13% too low (13 crystals), the highest optical frequency at Γ, without any longitudinal shift, typically 4% and at worst 14% (14), and the zone's boundary wasn't tested. Those tests had phonopy's usual interpolation, and not this one, which hasn't been tested against measurement. It's least sure for the softest sound waves, which it can make too stiff or too soft, and so for the displacements, above all in layers, chains or molecules."}, "notes": ["The force constants are from frozen waves at 10 distinct wavevectors, on a superlattice that is at least 12 Å across.", "The electrons are smeared by 0.15 eV, which weakens any anomaly that comes from the Fermi surface.", "The sums over the modes are given whether or not the crystal survives to each temperature, and leave out anharmonicity, thermal expansion and the electrons' part.", "The k-points can move a metal's low modes far: in our tests a denser mesh raised one by half in one metal, and made a large imaginary one real in another.", "An instability that the Fermi surface causes between the calculated wavevectors could be missed, as could a weak one to a uniform strain.", "The Debye temperature is that of a Debye spectrum with the same mean frequency, and can lie far from the usual one, which rests on the sound waves."], "caution": "The crystal's structure or ground state is in some doubt; see the notes after the results.", "structure": {"cell": {"a": 3.025, "c": 4.275}, "sites": [["Ti", "1a", 0, 0, 0], ["Ti", "1d", 0.5, 0.5, 0.5], ["C", "1b", 0, 0, 0.5], ["N", "1c", 0.5, 0.5, 0]], "relaxed_in": "r²SCAN", "starting_structure": "an ordered model of a disordered alloy, made by putting other elements into a structure from the Materials Project or the Crystallography Open Database and relaxing it with the learned potential PET-OMat"}, "values": {"has_imaginary_modes": false, "highest_frequency_cm-1": 735, "optical_frequencies_at_gamma_cm-1": [294, 294, 334, 502, 502, 527, 580, 580, 608], "frequencies_at_zone_boundary_cm-1": {"X": [165, 222, 273, 278, 309, 393, 506, 532, 570, 581, 593, 696], "R": [183, 208, 252, 258, 420, 438, 531, 542, 546, 607, 693, 735], "Z": [209, 209, 218, 218, 241, 258, 493, 493, 527, 565, 565, 620], "A": [260, 289, 296, 296, 339, 339, 519, 519, 565, 614, 614, 651], "M": [285, 285, 292, 293, 347, 347, 513, 513, 521, 568, 618, 618]}, "dispersion_cm-1": {"(ζ, 0, 0)": {"ζ = 0": [0, 0, 0, 294, 294, 334, 502, 502, 527, 580, 580, 608], "ζ = 1/8*": [74, 78, 133, 290, 301, 336, 506, 507, 527, 576, 595, 612], "ζ = 1/4*": [132, 150, 241, 271, 323, 332, 515, 524, 526, 577, 611, 635], "ζ = 3/8*": [158, 220, 240, 295, 313, 368, 514, 526, 555, 587, 593, 678], "ζ = 1/2": [165, 222, 273, 278, 309, 393, 506, 532, 570, 581, 593, 696]}, "(ζ, ζ, 0)": {"ζ = 0": [0, 0, 0, 294, 294, 334, 502, 502, 527, 580, 580, 608], "ζ = 1/8*": [106, 107, 168, 289, 301, 334, 505, 510, 526, 580, 607, 612], "ζ = 1/4": [209, 213, 213, 308, 314, 318, 498, 513, 529, 587, 600, 655], "ζ = 3/8*": [260, 273, 277, 295, 339, 339, 504, 516, 526, 564, 616, 640], "ζ = 1/2": [285, 285, 292, 293, 347, 347, 513, 513, 521, 568, 618, 618]}, "(0, 0, ζ)": {"ζ = 0": [0, 0, 0, 294, 294, 334, 502, 502, 527, 580, 580, 608], "ζ = 1/8*": [52, 52, 98, 291, 291, 330, 502, 502, 524, 576, 576, 613], "ζ = 1/4*": [106, 106, 172, 280, 280, 314, 501, 501, 521, 569, 569, 620], "ζ = 3/8*": [161, 161, 217, 255, 255, 285, 496, 496, 524, 565, 565, 621], "ζ = 1/2": [209, 209, 218, 218, 241, 258, 493, 493, 527, 565, 565, 620]}}, "density_of_states": {"bin_width_cm-1": 40, "percent_of_modes": [0, 0, 1, 2, 5, 6, 12, 9, 8, 5, 1, 0, 10, 15, 7, 9, 7, 2, 0]}, "mean_frequency_cm-1": 424, "mean_frequency_by_element_cm-1": {"Ti": 281, "C": 608, "N": 524}, "debye_temperature_of_the_mean_frequency_K": 813, "widest_gap_cm-1": 53, "branch_groups": [{"branches": 6, "range_cm-1": [0, 438], "kinetic_energy_percent": {"Ti": 97}}, {"branches": 6, "range_cm-1": [491, 735], "kinetic_energy_percent": {"C": 49, "N": 49}}], "zero_point_energy_meV_per_atom": 78.8, "vibrational_free_energy_meV_per_atom": {"50 K": 79, "100 K": 78, "200 K": 74, "298 K": 63, "600 K": -4, "1000 K": -147}, "vibrational_entropy_J_per_K_mol_atoms": {"50 K": 0.2, "100 K": 1.8, "200 K": 7.6, "298 K": 13.6, "600 K": 28.0, "1000 K": 40.0}, "isochoric_heat_capacity_J_per_K_mol_atoms": {"50 K": 0.7, "100 K": 4.5, "200 K": 12.7, "298 K": 17.6, "600 K": 22.7, "1000 K": 24.1}, "isochoric_specific_heat_at_298_K_J_per_g_K": 0.577, "mean_on_site_force_constant_N_per_m": {"Ti": 242, "C": 266, "N": 230}, "rms_displacement_along_one_axis_at_298_K_Å": {"Ti": 0.054, "C": 0.056, "N": 0.057}, "rms_displacement_along_one_axis_at_0_K_Å": {"Ti": 0.037, "C": 0.049, "N": 0.049}, "rms_displacement_by_axis_at_298_K_Å": {"Ti": {"c": 0.054, "perpendicular to c": 0.054}, "C": {"c": 0.056, "perpendicular to c": 0.056}, "N": {"c": 0.056, "perpendicular to c": 0.057}}}, "ground_state": {"method": "r²SCAN", "program": "dft", "energy_above_hull_meV_per_atom": 6, "magnetic_order": "none"}, "notes_on_the_results": {"notes": ["For the interpolation, each force constant is shared among its pair's periodic images, with weights that fall as the seventh power of their distance, and the shares are then adjusted to meet Born and Huang's conditions of rotational invariance and zero stress. That leaves the modes at the superlattice's own wavevectors as they were calculated.", "The zone's boundary is listed only where a wave doubles the cell. The softest mode there has 100% of its kinetic energy on Ti, and moves the atoms mostly perpendicular to c. Ti moves furthest.", "The dispersion's lines are in the reciprocal axes of the conventional cell, and run from Γ up to the wave that doubles the primitive cell. A point with * is interpolated, which is least sure for the lowest branches, and can make a real mode imaginary, or an imaginary one real.", "The remaining notes are on the crystal's structure and ground state.", "The crystal lies 6 meV per atom above another structure of this formula, one from our own calculations in space group I4_1/amd."]}, "run_times": {"this_property": ["r²SCAN single point (4 atoms, 4,000 k-points): 8 s on 4 vCPUs (AMD EPYC).", "r²SCAN single point, 30 runs: from 15 s (4 atoms, 4,000 k-points) to 62 s (16 atoms, 1,000 k-points) on 16 vCPUs (AMD EPYC), summing to 18 min.", "phonopy, phonon spectrum and thermal properties from given force constants (4 atoms): 2 s on 4 vCPUs (AMD EPYC).", "phonopy, phonon spectrum and thermal properties from given force constants (4 atoms): 1 s on 1 vCPU (Intel Xeon).", "phonopy, phonon density of states from given force constants (4 atoms): 1 s on 1 vCPU (Intel Xeon).", "phonopy, phonon dispersion from given force constants (4 atoms): 1 s on 1 vCPU (Intel Xeon).", "Together these used 4.7 vCPU-hours."]}}